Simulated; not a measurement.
{"formula": "SrCaCu2F8", "space_group": "I-4", "property": "lattice thermal conductivity", "of": {"temperature_K": 600}, "method": {"name": "the phonons' Boltzmann equation with three-phonon, four-phonon and isotope scattering but none by spins, and wave-like tunnelling between branches, on forces from r²SCAN", "program": "The DFT code, phono3py 4.13 and FourPhonon 1.3, with our own scripts for the force constants", "known_error": "In our tests near 300 K, some in PBEsol, crystals that were too anharmonic for this method or had imaginary modes came out at 0.3 to 4 times the measured value."}, "notes": ["Sr and Ca are ordered here on sites with like surroundings, over which a real sample may mix them at random. The conductivity is the ordered model's. Scattering by disorder is left out, so the disordered alloy's may be several times lower, above all where it mixes unlike masses.", "The forces are those of the ferrimagnetic state that was calculated, at 0 K. Heat that the spins carry is left out, and so is their scattering of phonons. That scattering would lower the lattice's part, above all where the spins are disordered. In our test at 300 K, MnF₂, MnO and MnTe, and NiO and Fe₂O₃ with a U, came out at 0.7 to 1.4 times their measured conductivities, but Cr₂O₃ at 3.4 times.", "An element's sites are numbered in the order in which the structure lists them.", "Wavevectors q are in the reciprocal axes of the conventional cell.", "The remaining notes are on the crystal's structure and ground state.", "r²SCAN can choose the wrong magnetic order, or give one to a crystal that really has none."], "caution": "Some of these results are doubtful; see the notes after them.", "values": {"conductivity_W_per_m_K": null}, "structure": {"cell": {"a": 5.539, "c": 10.559}, "sites": [["Sr", "2a", 0, 0, 0], ["Ca", "2c", 0, 0.5, 0.25], ["Cu", "2b", 0, 0, 0.5], ["Cu", "2d", 0, 0.5, 0.75], ["F", "8g", 0.1286, 0.2946, 0.4405], ["F", "8g", 0.1558, 0.7864, 0.8034]], "relaxed_in": "r²SCAN", "starting_structure": "a calculated one from the Alexandria database"}, "ground_state": {"method": "r²SCAN", "program": "dft", "energy_above_hull_meV_per_atom": 80, "magnetic_order": "ferrimagnetic"}, "notes_on_the_results": {"notes": ["The conductivity isn't settled, since in displacements as large as thermal motion's at 600 K the cubic forces are 32.0% of the harmonic ones, and we trust force constants of the lattice at rest only up to 30%. The fitted force constants give no imaginary phonon.", "Its phonons' widths are on average 16.3% of their frequencies, counting none as over 100%, where we trust this perturbation theory only up to 8%. The solution itself came to 1.25 W/(m K), as a mean over directions. That and the figures below may be far off, and count as no values. In our tests, crystals that were too anharmonic mostly came out at 0.4 to 0.9 times their measured conductivities, but CuI at 4 times. The force constants were fitted to the forces in 118 randomly displaced supercells, with Born charges found by perturbation theory with PBEsol+U, on the crystal as relaxed in that, with a U of 7 eV on Cu.", "By direction, the solution came to 1.34 W/(m K) in the plane of a and b, and 1.06 along c.", "The heat capacity is 2.96 MJ/(m³ K). In displacements as large as classical thermal motion's, the cubic forces are 32% of the harmonic ones. The strongest bonds set that figure, which says little of a loosely held atom. Over all the modes, most of which carry little heat, the phonons' widths are on average 16.3% of their frequencies. Four-phonon collisions make 27% of the scattering of those that carry the heat.", "Half of the heat is carried by phonons below 47 cm⁻¹, and nine tenths below 192, in a spectrum that reaches 542. Half is carried by free paths of over 4.3 nm, in modes that hold 0.58% of the heat capacity. Half is carried by phonons that are faster than 2.4 km/s, and half by those that live longer than 1.5 ps. These medians follow whichever modes still carry the heat, so more scattering can raise them.", "By frequency, in steps of 50 cm⁻¹ from zero, the shares of the heat are 54, 19, 12, 5, 3 and 2%, with 4% above 300. By branch, counted from the lowest at each wavevector, the first 6 carry 19, 29, 18, 3, 2 and 3%, and the other 30 together 26%.", "These are the 8 modes with the largest shares of the heat on this mesh of 810 wavevectors, each with its number of equivalent wavevectors, its frequency, speed and lifetime, and their joint share: branch 3 at q = (1/9, 0, 0), ×4, 38 cm⁻¹, 5.7 km/s, 4.0 ps, 6.0%; branch 2 at q = (1/9, 0, 1/5), ×8, 28 cm⁻¹, 3.3 km/s, 5.3 ps, 4.4%; branch 2 at q = (1/9, 0, 0), ×4, 22 cm⁻¹, 4.0 km/s, 5.7 ps, 4.2%; branch 3 at q = (1/9, 0, 1/5), ×8, 46 cm⁻¹, 5.1 km/s, 1.6 ps, 3.2%; branch 1 at q = (1/9, 0, 0), ×4, 16 cm⁻¹, 2.4 km/s, 11 ps, 3.0%; branch 2 at q = (1/9, 1/9, 1/5), ×8, 29 cm⁻¹, 2.8 km/s, 4.8 ps, 2.6%; branch 3 at q = (0, 0, 1/5), ×2, 26 cm⁻¹, 4.2 km/s, 6.6 ps, 2.4%; branch 1 at q = (1/9, 1/9, 0), ×4, 21 cm⁻¹, 3.0 km/s, 5.7 ps, 2.0%. The modes nearest Γ also stand for the longer waves that the mesh misses, so their shares, and those of the lowest frequencies, depend on the mesh. The four-phonon rates are sampled at random, so the lifetime and share of a mode that is scattered mostly that way can be far off.", "It would be 19% higher without four-phonon scattering, the same with one isotope of each element, and the same by relaxation times, which treat every collision as resisting the flow. Tunnelling between modes gives 58% of it, or 0.73 W/(m K), which is left out of the shares of the heat above. Our own correction for the longest sound waves, which phono3py's mesh samples poorly, gives 6% of the conductivity. In grains of 100 nm, whose walls scatter every phonon, it is 1.20 W/(m K), or 96% as much. That includes 0.73 W/(m K) of tunnelling, which was calculated again with the walls' scattering added to the modes' widths. Of the heat in those grains, tunnelling aside, half is carried below 50 cm⁻¹ and nine tenths below 202, and the lowest three branches carry 63%. With tunnelling, the conductivity within such a grain is 1.29 W/(m K) along a, 1.29 along b and 1.02 along c. Tunnelling isn't calculated again for the mean values without four-phonon scattering and with one isotope of each element, but is held at 0.73 W/(m K).", "By the fitted force constants, the lowest optical mode at Γ is 72 cm⁻¹, moving the atoms mostly along c, with 80% of its kinetic energy on Cu (73% on Cu1); and the lowest mode of the waves that double the cell, at the zone-boundary point q = (0, 0, 1), is 39 cm⁻¹, with 80% of its kinetic energy on F (48% on F1 and 32% on F2) and 18% on Cu (10% on Cu1). Under 40 cm⁻¹ the fit can be off by tens of cm⁻¹, and can hide a weak instability. A mode can be low because its atoms are heavy, so these shares needn't show which atom is held most loosely.", "At 600 K its phonons are strongly damped. Heat then also shifts their frequencies, which is left out, and can change the value by a third or more.", "A separate calculation of its harmonic spectrum, by frozen waves, found no imaginary mode at its own wavevectors.", "The remaining notes are on the crystal's structure and ground state.", "Its opposed Cu moments are equal, as in an antiferromagnet, and it counts as ferrimagnetic only because no symmetry relates their sites.", "Without a U, the gap in r²SCAN of a compound with moments on an open d shell can be several times too narrow."]}, "run_times": {"this_property": ["Drawing of randomly displaced supercells: 2 s on 4 vCPUs (Intel Xeon).", "r²SCAN single point, 122 runs (spin-polarised): from 8 s (36 atoms, 12 k-points) to 52 s (60 atoms, 24 k-points) on 16 vCPUs, summing to 42 min.", "PBEsol+U single point, 5 runs (12 atoms, spin-polarised): from 9 s (32 k-points, light settings) to 42 s (245 k-points) on 4 vCPUs (Intel Xeon), summing to 89 s.", "PBEsol+U search for the lowest filling of the orbitals, 2 runs (12 atoms, 16 k-points, spin-polarised, light settings): 7 to 14 s each on 4 vCPUs (Intel Xeon).", "PBEsol+U relaxation (12 atoms, 4×4×4 k-mesh, spin-polarised, 7 steps): 23 s on 4 vCPUs (Intel Xeon).", "PBEsol+U single point with band energies (12 atoms, 245 k-points, bands at 83 k-points, spin-polarised): 17 s on 16 vCPUs (AMD EPYC).", "PBEsol+U single point with band energies (12 atoms, 245 k-points, bands at 34 k-points, spin-polarised): 42 s on 4 vCPUs (Intel Xeon).", "PBEsol+U DFPT permittivity and Born charges with their ground state (12 atoms, 75 k-points, further k-points of its own for the field's response, spin-polarised): 18 s on 16 vCPUs (AMD EPYC).", "phono3py and FourPhonon, phonon Boltzmann transport with three-phonon scattering and randomly sampled four-phonon processes, after a fit of force constants to given forces (12 atoms, 810 three-phonon q-points): 3.6 min on 16 vCPUs (AMD EPYC).", "Together these used 13 vCPU-hours."]}}